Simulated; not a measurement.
{"material": "amorphous Ga₂O₃ on In₂AsP", "family": "amorphous insulators on silicon, germanium and other cubic channels", "design": {"channel": "In2AsP", "host": "Ga", "guest": null, "share": 0.3, "nitrogen": 0}, "what": "one periodic stack of amorphous Ga₂O₃ and In₂AsP(001), with two interfaces", "formula": "Ga70In48As20O117P20", "method": "A stack is periodic, with two abrupt interfaces on In₂AsP(001), and has no native oxide, interlayer, hydrogen or fixed charge. Both of the channel's faces end in In. The insulator has just enough extra anions to take the electrons of the faces' cut bonds. The channel is an unstrained, ordered cell of eight atoms, and not a random alloy. The insulator was melted and quenched between the faces by the learned potential PET-MAD, with every mass set to 25 u, under restraints that keep the channel whole, its back bonds free of anions, the anions apart and the film unpolarised. Then r²SCAN relaxed it for up to about eight steps at one k-point, with the channel's inner planes held, and lined up the two sides by the potentials at their atoms. The insulator's edges are medians over 6 cells of the glass alone, which PET-MAD quenched and r²SCAN relaxed. They are from PBE0 with 1/ε∞ of exact exchange, in one snapshot of PET-MAD's zero-point and 300 K vibrations. The channel's edges are HSE06's at r²SCAN's lattice, with the valence edge raised as spin–orbit coupling raises r²SCAN's. The code is our DFT code, but for the channel's lattice and spin–orbit shift and the glass's ε∞, which are VASP's.", "check_against_measurements": {"summary": "This method failed its check, against internal photoemission from one group on 12 channels and photoemission from seven groups on silicon. Between channels, a change in the insulator's conduction edge over the channel's valence edge was 0.68 eV off (root mean square), where 0.5 was allowed and predicting no change gives 0.70. A change of insulator was 0.69 eV off for electrons, against 0.64, and 0.87 for holes, against 0.92. Without silica, both were about twice as far off as predicting no change. Against internal photoemission, the conduction edges of insulators other than silica lay 0.5 eV too low on silicon, on average, and 0.5 eV too high on germanium. Barriers for holes were 0.7 eV too high on average, and Al₂O₃'s and HfO₂'s on silicon 0.9 to 2.3 eV too high. Nine of the alloy channels weren't compared, SiGe among them. The channel's gap, which the barrier for electrons subtracts, is unchecked, as are the density, the permittivity and the bonds.", "properties": {}}, "caveats": ["The potential feels no long-range field, and it sets where the ions near the interface end up, and so the interface's dipole. Melting eight pairs again in r²SCAN moved their mean barriers by up to 0.7 eV, and the standard errors leave that out.", "A stack has a gap if r²SCAN gives it over 0.3 eV at its one k-point. The others are averaged in, and the mean is unsound if they are the majority.", "By our own rule, a cell is partly crystallised if its cations' strongest Bragg peak is over half a perfect crystal's. Glassy ones have 0.15 to 0.4 of it, and some lie between.", "The hybrid's gaps of these glasses can miss those of real films by about 2 eV either way. Silica's is 9.9 eV against a measured 8.9 (Afanas'ev and Stesmans, 2000)."], "this_stack": {"electron_barrier_ev": 0.738, "hole_barrier_ev": 3.204, "r2scan_gap_at_one_k_point_ev": 1.241}, "mean_of_all_stacks": {"electron_barrier_ev": 0.741, "hole_barrier_ev": 3.202, "percent_with_a_gap": 100.0}, "partly_crystallised": false, "strongest_bragg_peak_of_the_cations": 0.159, "mean_atom_of_the_channel_faces": {"bonds_to_insulator_anions": 2.5, "bonds_to_insulator_cations": 0.5, "bonds_along_the_face": 0.0, "share_with_under_four_bonds": 0.0}, "largest_force_left_ev_angstrom": 0.09, "quench_ps": 14.7, "structure_from_learned_potential": {"lattice_angstrom": [[12.012, 0.0, 0.0], [0.0, 12.012, 0.0], [0.0, 0.0, 33.483]], "sites_fractional": [["In", 0.0166, 0.0157, 0.4531], ["In", 0.261, 0.2611, 0.4431], ["In", 0.014, 0.4838, 0.4473], ["In", 0.2712, 0.8141, 0.4558], ["In", 0.5253, 0.0125, 0.4521], ["In", 0.7514, 0.2563, 0.45], ["In", 0.4861, 0.5128, 0.4564], ["In", 0.7774, 0.782, 0.4382], ["P", 0.1375, 0.3817, 0.3993], ["As", 0.3921, 0.1268, 0.4041], ["P", 0.1324, 0.8905, 0.4047], ["As", 0.3736, 0.6504, 0.4106], ["P", 0.6245, 0.3905, 0.4082], ["As", 0.8819, 0.1333, 0.4054], ["P", 0.6273, 0.8855, 0.4007], ["As", 0.8896, 0.6241, 0.4047], ["In", 0.0073, 0.2539, 0.3588], ["In", 0.2542, 0.0084, 0.3593], ["In", 0.015, 0.7565, 0.36], ["In", 0.2575, 0.5158, 0.3595], ["In", 0.5135, 0.2597, 0.3605], ["In", 0.7537, 0.0107, 0.3587], ["In", 0.5063, 0.7538, 0.3593], ["In", 0.7482, 0.5019, 0.3604], ["P", 0.125, 0.125, 0.3139], ["As", 0.375, 0.375, 0.3139], ["P", 0.125, 0.625, 0.3139], ["As", 0.375, 0.875, 0.3139], ["P", 0.625, 0.125, 0.3139], ["As", 0.875, 0.375, 0.3139], ["P", 0.625, 0.625, 0.3139], ["As", 0.875, 0.875, 0.3139], ["In", 0.004, 0.0, 0.269], ["In", 0.246, 0.25, 0.269], ["In", 0.004, 0.5, 0.269], ["In", 0.246, 0.75, 0.269], ["In", 0.504, 0.0, 0.269], ["In", 0.746, 0.25, 0.269], ["In", 0.504, 0.5, 0.269], ["In", 0.746, 0.75, 0.269], ["P", 0.125, 0.375, 0.2242], ["As", 0.375, 0.125, 0.2242], ["P", 0.125, 0.875, 0.2242], ["As", 0.375, 0.625, 0.2242], ["P", 0.625, 0.375, 0.2242], ["As", 0.875, 0.125, 0.2242], ["P", 0.625, 0.875, 0.2242], ["As", 0.875, 0.625, 0.2242], ["In", 0.004, 0.25, 0.1794], ["In", 0.246, 0.0, 0.1794], ["In", 0.004, 0.75, 0.1794], ["In", 0.246, 0.5, 0.1794], ["In", 0.504, 0.25, 0.1794], ["In", 0.746, 0.0, 0.1794], ["In", 0.504, 0.75, 0.1794], ["In", 0.746, 0.5, 0.1794], ["P", 0.125, 0.125, 0.1345], ["As", 0.375, 0.375, 0.1345], ["P", 0.125, 0.625, 0.1345], ["As", 0.375, 0.875, 0.1345], ["P", 0.625, 0.125, 0.1345], ["As", 0.875, 0.375, 0.1345], ["P", 0.625, 0.625, 0.1345], ["As", 0.875, 0.875, 0.1345], ["In", 0.0067, 0.0032, 0.0868], ["In", 0.2451, 0.2484, 0.0886], ["In", 0.005, 0.5021, 0.089], ["In", 0.2375, 0.7599, 0.089], ["In", 0.5015, 0.0018, 0.0913], ["In", 0.7523, 0.2427, 0.0883], ["In", 0.5104, 0.492, 0.0914], ["In", 0.7584, 0.7392, 0.0922], ["P", 0.1211, 0.3733, 0.0443], ["As", 0.3736, 0.1193, 0.0442], ["P", 0.1369, 0.8924, 0.0387], ["As", 0.3736, 0.6223, 0.0531], ["P", 0.6345, 0.3752, 0.0453], ["As", 0.8694, 0.1143, 0.0388], ["P", 0.6319, 0.8711, 0.0554], ["As", 0.8845, 0.6303, 0.042], ["In", 0.9758, 0.2736, 1.0], ["In", 0.2605, 0.0317, 0.9838], ["In", 0.9872, 0.7904, 0.9996], ["In", 0.263, 0.491, 0.0064], ["In", 0.5095, 0.2464, 0.0044], ["In", 0.7326, 0.9641, 0.9981], ["In", 0.5349, 0.7231, 0.0167], ["In", 0.7481, 0.5047, 0.9981], ["Ga", 0.3931, 0.2661, 0.6592], ["O", 0.4921, 0.8084, 0.89], ["O", 0.7011, 0.7374, 0.5725], ["O", 0.3995, 0.9144, 0.4853], ["O", 0.6641, 0.6578, 0.98], ["O", 0.6921, 0.7652, 0.711], ["O", 0.1294, 0.0065, 0.9413], ["O", 0.9158, 0.8157, 0.5413], ["Ga", 0.6046, 0.4637, 0.7765], ["Ga", 0.6667, 0.1166, 0.8605], ["Ga", 0.2313, 0.7825, 0.5981], ["O", 0.8588, 0.3891, 0.6347], ["O", 0.6112, 0.8766, 0.9587], ["O", 0.8452, 0.1581, 0.7511], ["O", 0.8887, 0.3444, 0.7176], ["Ga", 0.9412, 0.3884, 0.9219], ["O", 0.1346, 0.6408, 0.8694], ["O", 0.1711, 0.8845, 0.8631], ["O", 0.6445, 0.3751, 0.5895], ["O", 0.4845, 0.7814, 0.7498], ["O", 0.7617, 0.0306, 0.8311], ["O", 0.3967, 0.9984, 0.9439], ["Ga", 0.4008, 0.7896, 0.6996], ["Ga", 0.2257, 0.5095, 0.7083], ["O", 0.0791, 0.7898, 0.5906], ["O", 0.8531, 0.6366, 0.9162], ["O", 0.6216, 0.1001, 0.9823], ["O", 0.0864, 0.5074, 0.5056], ["O", 0.3506, 0.5941, 0.8886], ["O", 0.5667, 0.1768, 0.5488], ["O", 0.8861, 0.5792, 0.8295], ["Ga", 0.0922, 0.3632, 0.5363], ["O", 0.1542, 0.7536, 0.5016], ["O", 0.2334, 0.0172, 0.7913], ["O", 0.396, 0.3668, 0.4678], ["Ga", 0.593, 0.3331, 0.9195], ["O", 0.4766, 0.3648, 0.7962], ["O", 0.2731, 0.8158, 0.9256], ["O", 0.9299, 0.5424, 0.6845], ["Ga", 0.1723, 0.125, 0.517], ["Ga", 0.4943, 0.4094, 0.6004], ["O", 0.2428, 0.8919, 0.5612], ["Ga", 0.3798, 0.9258, 0.5418], ["O", 0.1152, 0.9768, 0.6507], ["O", 0.9128, 0.6316, 0.5978], ["Ga", 0.1443, 0.0592, 0.752], ["O", 0.9129, 0.9371, 0.7971], ["Ga", 0.7596, 0.2917, 0.6124], ["O", 0.9402, 0.7893, 0.8666], ["Ga", 0.4236, 0.1508, 0.5691], ["Ga", 0.0026, 0.8458, 0.7694], ["Ga", 0.1966, 0.7475, 0.8377], ["Ga", 0.201, 0.2517, 0.7083], ["O", 0.4537, 0.701, 0.9619], ["O", 0.9436, 0.0267, 0.5961], ["Ga", 0.8668, 0.793, 0.9187], ["O", 0.447, 0.0069, 0.5902], ["Ga", 0.6126, 0.6352, 0.6993], ["Ga", 0.0815, 0.8565, 0.539], ["O", 0.9017, 0.3691, 0.4697], ["Ga", 0.3285, 0.3971, 0.5178], ["O", 0.2366, 0.1913, 0.956], ["O", 0.8291, 0.8318, 0.6372], ["Ga", 0.8226, 0.9149, 0.5127], ["O", 0.1114, 0.7649, 0.7917], ["O", 0.9729, 0.2015, 0.6679], ["O", 0.6889, 0.5037, 0.6816], ["Ga", 0.8337, 0.1759, 0.6945], ["O", 0.7073, 0.9588, 0.7407], ["Ga", 0.623, 0.3609, 0.6839], ["O", 0.6739, 0.2537, 0.882], ["O", 0.0752, 0.9927, 0.5153], ["O", 0.8513, 0.0239, 0.6801], ["O", 0.0373, 0.7611, 0.6727], ["O", 0.3242, 0.5538, 0.5073], ["Ga", 0.3791, 0.62, 0.6387], ["O", 0.7366, 0.7761, 0.8012], ["O", 0.7134, 0.3438, 0.5051], ["O", 0.0058, 0.2503, 0.9368], ["O", 0.7934, 0.1988, 0.5713], ["O", 0.3055, 0.756, 0.6441], ["Ga", 0.6285, 0.8369, 0.7627], ["O", 0.8891, 0.4086, 0.9742], ["O", 0.0883, 0.2023, 0.749], ["Ga", 0.1864, 0.6139, 0.5226], ["O", 0.0622, 0.2079, 0.5467], ["O", 0.2548, 0.8197, 0.719], ["O", 0.1244, 0.6086, 0.7312], ["O", 0.2207, 0.5786, 0.9541], ["O", 0.4671, 0.1325, 0.6697], ["Ga", 0.1935, 0.5126, 0.9013], ["O", 0.6511, 0.1118, 0.4785], ["Ga", 0.3282, 0.6745, 0.9348], ["Ga", 0.8242, 0.6554, 0.7863], ["O", 0.1357, 0.1362, 0.8669], ["Ga", 0.2121, 0.0279, 0.8438], ["Ga", 0.8159, 0.4832, 0.7122], ["O", 0.8083, 0.5803, 0.5152], ["O", 0.8895, 0.895, 0.4627], ["O", 0.3204, 0.0959, 0.5339], ["Ga", 0.7026, 0.1064, 0.5331], ["Ga", 0.9843, 0.0515, 0.6467], ["Ga", 0.3894, 0.0616, 0.712], ["Ga", 0.4681, 0.2684, 0.7544], ["Ga", 0.5487, 0.0163, 0.9453], ["O", 0.6427, 0.9353, 0.6426], ["O", 0.153, 0.1281, 0.4622], ["O", 0.2475, 0.3717, 0.9039], ["O", 0.7027, 0.8134, 0.4942], ["Ga", 0.9402, 0.4828, 0.6028], ["O", 0.5243, 0.5822, 0.816], ["O", 0.552, 0.1625, 0.8264], ["Ga", 0.7499, 0.9014, 0.685], ["O", 0.0267, 0.7734, 0.9384], ["Ga", 0.5686, 0.3165, 0.8381], ["Ga", 0.3337, 0.3062, 0.9408], ["O", 0.9181, 0.7275, 0.7494], ["O", 0.4495, 0.1089, 0.7601], ["Ga", 0.7231, 0.8749, 0.599], ["O", 0.4937, 0.3882, 0.657], ["Ga", 0.8296, 0.8669, 0.8379], ["O", 0.5147, 0.4079, 0.8791], ["Ga", 0.7364, 0.5381, 0.9075], ["Ga", 0.1271, 0.8682, 0.9166], ["Ga", 0.4879, 0.5591, 0.8681], ["O", 0.2417, 0.096, 0.7104], ["Ga", 0.2229, 0.7071, 0.7569], ["O", 0.4834, 0.2447, 0.9408], ["O", 0.8537, 0.0729, 0.5131], ["O", 0.7144, 0.2433, 0.6646], ["O", 0.614, 0.6246, 0.8948], ["Ga", 0.9911, 0.3637, 0.6729], ["O", 0.5604, 0.9184, 0.811], ["O", 0.2119, 0.3018, 0.504], ["Ga", 0.4411, 0.644, 0.7753], ["O", 0.3673, 0.0039, 0.8547], ["O", 0.1266, 0.3885, 0.7085], ["Ga", 0.933, 0.1273, 0.5571], ["O", 0.6706, 0.4415, 0.9451], ["O", 0.2631, 0.6519, 0.5703], ["O", 0.4655, 0.7854, 0.5505], ["O", 0.4665, 0.3968, 0.5436], ["Ga", 0.8385, 0.6836, 0.5516], ["Ga", 0.9753, 0.6244, 0.8751], ["Ga", 0.9618, 0.7652, 0.6238], ["O", 0.0595, 0.9418, 0.7322], ["Ga", 0.6045, 0.7436, 0.5274], ["O", 0.9441, 0.4061, 0.555], ["O", 0.4089, 0.2701, 0.6025], ["Ga", 0.5033, 0.9986, 0.6409], ["O", 0.7102, 0.9614, 0.5545], ["Ga", 0.4145, 0.6301, 0.5466], ["Ga", 0.5862, 0.7342, 0.9348], ["O", 0.3289, 0.5979, 0.7366], ["O", 0.5382, 0.6115, 0.5096], ["O", 0.377, 0.3759, 0.9877], ["O", 0.313, 0.7097, 0.8038], ["O", 0.4366, 0.9336, 0.6862], ["O", 0.5894, 0.0188, 0.8917], ["O", 0.7684, 0.5328, 0.7608], ["Ga", 0.463, 0.0411, 0.8112], ["Ga", 0.602, 0.8823, 0.8632], ["O", 0.6895, 0.3991, 0.8167], ["O", 0.8257, 0.4243, 0.8857], ["O", 0.9412, 0.3338, 0.8102], ["O", 0.4868, 0.6822, 0.6723], ["O", 0.6044, 0.3292, 0.7365], ["O", 0.7405, 0.8458, 0.8834], ["O", 0.5482, 0.5658, 0.742], ["Ga", 0.8381, 0.4258, 0.8296], ["Ga", 0.3769, 0.9083, 0.8994], ["Ga", 0.9541, 0.2692, 0.7633], ["Ga", 0.9963, 0.6551, 0.7091], ["Ga", 0.2108, 0.4004, 0.6219], ["Ga", 0.1243, 0.1601, 0.9192], ["O", 0.0356, 0.4908, 0.9006], ["O", 0.4551, 0.5604, 0.5964], ["O", 0.0651, 0.436, 0.6308], ["O", 0.2812, 0.509, 0.6558], ["O", 0.2378, 0.2724, 0.6521], ["Ga", 0.7996, 0.0324, 0.7766], ["O", 0.3559, 0.2931, 0.7173], ["Ga", 0.599, 0.3239, 0.538], ["O", 0.2176, 0.4117, 0.5679], ["Ga", 0.1373, 0.8765, 0.6883], ["Ga", 0.8397, 0.4342, 0.5139], ["O", 0.8532, 0.8693, 0.9677]]}, "structure_after_r2scan": {"lattice_angstrom": [[12.012, 0.0, 0.0], [0.0, 12.012, 0.0], [0.0, 0.0, 33.483]], "sites_fractional": [["In", 0.0062, 0.9998, 0.4512], ["In", 0.2487, 0.2476, 0.4411], ["In", 0.0031, 0.4724, 0.4459], ["In", 0.2621, 0.7967, 0.4543], ["In", 0.515, 0.9984, 0.451], ["In", 0.7425, 0.2434, 0.4484], ["In", 0.4832, 0.4976, 0.4543], ["In", 0.7661, 0.7693, 0.4358], ["P", 0.1314, 0.3752, 0.3983], ["As", 0.3871, 0.1192, 0.4038], ["P", 0.1279, 0.8806, 0.4036], ["As", 0.3707, 0.6401, 0.4101], ["P", 0.6216, 0.3827, 0.4072], ["As", 0.877, 0.1245, 0.4049], ["P", 0.6209, 0.8788, 0.3991], ["As", 0.8851, 0.6163, 0.4039], ["In", 0.0013, 0.2477, 0.3585], ["In", 0.2496, 0.0027, 0.3592], ["In", 0.0096, 0.7505, 0.3596], ["In", 0.2532, 0.5104, 0.3594], ["In", 0.5083, 0.2542, 0.3602], ["In", 0.7492, 0.0056, 0.3583], ["In", 0.5001, 0.7472, 0.3586], ["In", 0.7445, 0.4975, 0.3598], ["P", 0.125, 0.125, 0.3139], ["As", 0.375, 0.375, 0.3139], ["P", 0.125, 0.625, 0.3139], ["As", 0.375, 0.875, 0.3139], ["P", 0.625, 0.125, 0.3139], ["As", 0.875, 0.375, 0.3139], ["P", 0.625, 0.625, 0.3139], ["As", 0.875, 0.875, 0.3139], ["In", 0.004, 0.0, 0.269], ["In", 0.246, 0.25, 0.269], ["In", 0.004, 0.5, 0.269], ["In", 0.246, 0.75, 0.269], ["In", 0.504, 0.0, 0.269], ["In", 0.746, 0.25, 0.269], ["In", 0.504, 0.5, 0.269], ["In", 0.746, 0.75, 0.269], ["P", 0.125, 0.375, 0.2242], ["As", 0.375, 0.125, 0.2242], ["P", 0.125, 0.875, 0.2242], ["As", 0.375, 0.625, 0.2242], ["P", 0.625, 0.375, 0.2242], ["As", 0.875, 0.125, 0.2242], ["P", 0.625, 0.875, 0.2242], ["As", 0.875, 0.625, 0.2242], ["In", 0.004, 0.25, 0.1794], ["In", 0.246, 0.0, 0.1794], ["In", 0.004, 0.75, 0.1794], ["In", 0.246, 0.5, 0.1794], ["In", 0.504, 0.25, 0.1794], ["In", 0.746, 0.0, 0.1794], ["In", 0.504, 0.75, 0.1794], ["In", 0.746, 0.5, 0.1794], ["P", 0.125, 0.125, 0.1345], ["As", 0.375, 0.375, 0.1345], ["P", 0.125, 0.625, 0.1345], ["As", 0.375, 0.875, 0.1345], ["P", 0.625, 0.125, 0.1345], ["As", 0.875, 0.375, 0.1345], ["P", 0.625, 0.625, 0.1345], ["As", 0.875, 0.875, 0.1345], ["In", 0.0057, 0.0021, 0.0871], ["In", 0.2452, 0.2472, 0.0884], ["In", 0.0033, 0.5024, 0.0888], ["In", 0.2394, 0.7564, 0.0888], ["In", 0.502, 0.001, 0.0912], ["In", 0.7507, 0.2427, 0.0884], ["In", 0.5059, 0.4961, 0.0906], ["In", 0.7587, 0.7374, 0.0918], ["P", 0.1166, 0.37, 0.044], ["As", 0.367, 0.1102, 0.0438], ["P", 0.1298, 0.8852, 0.0375], ["As", 0.3739, 0.6257, 0.0491], ["P", 0.6264, 0.3694, 0.045], ["As", 0.8664, 0.1107, 0.0386], ["P", 0.6314, 0.8686, 0.0549], ["As", 0.8768, 0.6223, 0.0402], ["In", 0.9722, 0.2684, 0.9997], ["In", 0.247, 0.0172, 0.9846], ["In", 0.9758, 0.7829, 0.9987], ["In", 0.258, 0.4874, 0.0063], ["In", 0.4982, 0.2413, 0.0046], ["In", 0.7311, 0.9631, 0.998], ["In", 0.5349, 0.7305, 0.0106], ["In", 0.738, 0.4935, 0.9967], ["Ga", 0.3736, 0.2422, 0.6571], ["O", 0.4748, 0.7863, 0.8879], ["O", 0.6886, 0.7185, 0.5699], ["O", 0.3897, 0.8976, 0.4838], ["O", 0.6576, 0.6432, 0.975], ["O", 0.672, 0.7413, 0.7087], ["O", 0.1166, 0.9898, 0.9399], ["O", 0.9041, 0.7965, 0.5387], ["Ga", 0.5803, 0.4414, 0.7766], ["Ga", 0.6455, 0.0931, 0.8603], ["Ga", 0.2161, 0.7634, 0.5969], ["O", 0.8421, 0.3676, 0.6325], ["O", 0.5875, 0.851, 0.9598], ["O", 0.8255, 0.1313, 0.7494], ["O", 0.8667, 0.3187, 0.7164], ["Ga", 0.926, 0.3692, 0.9206], ["O", 0.1165, 0.6225, 0.868], ["O", 0.1444, 0.8664, 0.8608], ["O", 0.628, 0.3534, 0.5888], ["O", 0.4652, 0.7569, 0.7478], ["O", 0.739, 0.0072, 0.8298], ["O", 0.382, 0.9789, 0.9441], ["Ga", 0.3809, 0.7658, 0.6973], ["Ga", 0.2058, 0.485, 0.7075], ["O", 0.0645, 0.77, 0.5888], ["O", 0.838, 0.6162, 0.9143], ["O", 0.6143, 0.0842, 0.979], ["O", 0.0771, 0.4883, 0.504], ["O", 0.3326, 0.5755, 0.8857], ["O", 0.5543, 0.1568, 0.5468], ["O", 0.8688, 0.5559, 0.8278], ["Ga", 0.0827, 0.345, 0.5346], ["O", 0.1429, 0.7341, 0.4996], ["O", 0.2156, 0.9983, 0.7907], ["O", 0.3871, 0.3552, 0.4638], ["Ga", 0.5779, 0.3138, 0.9186], ["O", 0.4559, 0.3397, 0.7952], ["O", 0.2578, 0.7972, 0.922], ["O", 0.9096, 0.5144, 0.6849], ["Ga", 0.1613, 0.1053, 0.5149], ["Ga", 0.4768, 0.386, 0.5987], ["O", 0.2307, 0.8713, 0.5596], ["Ga", 0.3677, 0.9052, 0.5401], ["O", 0.0947, 0.9517, 0.6503], ["O", 0.8988, 0.6109, 0.5961], ["Ga", 0.1256, 0.0349, 0.7511], ["O", 0.8902, 0.9123, 0.7956], ["Ga", 0.7425, 0.2697, 0.6114], ["O", 0.9202, 0.767, 0.865], ["Ga", 0.4114, 0.13, 0.5666], ["Ga", 0.9818, 0.821, 0.7689], ["Ga", 0.1786, 0.7293, 0.8369], ["Ga", 0.1808, 0.2266, 0.7065], ["O", 0.4424, 0.6726, 0.959], ["O", 0.9328, 0.0079, 0.5939], ["Ga", 0.8519, 0.7727, 0.9184], ["O", 0.4356, 0.9856, 0.5877], ["Ga", 0.593, 0.61, 0.6984], ["Ga", 0.0698, 0.8369, 0.5368], ["O", 0.8907, 0.3558, 0.4671], ["Ga", 0.3214, 0.3809, 0.5138], ["O", 0.223, 0.1747, 0.9558], ["O", 0.8133, 0.8115, 0.635], ["Ga", 0.8114, 0.8969, 0.5108], ["O", 0.0913, 0.7403, 0.7908], ["O", 0.9523, 0.1794, 0.6661], ["O", 0.6697, 0.4788, 0.6808], ["Ga", 0.8138, 0.1522, 0.693], ["O", 0.6863, 0.9348, 0.7388], ["Ga", 0.6024, 0.337, 0.6828], ["O", 0.6542, 0.2313, 0.8804], ["O", 0.0664, 0.973, 0.5128], ["O", 0.8305, 0.0011, 0.6777], ["O", 0.018, 0.7362, 0.6713], ["O", 0.3132, 0.537, 0.5062], ["Ga", 0.3599, 0.5955, 0.6371], ["O", 0.7157, 0.7526, 0.7995], ["O", 0.703, 0.3274, 0.5041], ["O", 0.9933, 0.2337, 0.9362], ["O", 0.7801, 0.1793, 0.57], ["O", 0.2892, 0.7332, 0.6428], ["Ga", 0.6081, 0.8131, 0.7611], ["O", 0.8777, 0.3962, 0.9726], ["O", 0.0669, 0.1767, 0.747], ["Ga", 0.1751, 0.5952, 0.5216], ["O", 0.05, 0.1899, 0.5435], ["O", 0.2356, 0.7927, 0.7177], ["O", 0.1045, 0.5858, 0.7288], ["O", 0.2057, 0.5638, 0.9523], ["O", 0.4471, 0.1085, 0.6678], ["Ga", 0.1771, 0.4949, 0.9005], ["O", 0.6422, 0.0981, 0.4766], ["Ga", 0.3146, 0.6566, 0.9324], ["Ga", 0.8044, 0.6323, 0.7854], ["O", 0.1225, 0.1197, 0.8663], ["Ga", 0.1935, 0.0075, 0.8435], ["Ga", 0.7942, 0.4576, 0.7126], ["O", 0.8001, 0.5635, 0.5123], ["O", 0.8778, 0.8808, 0.4606], ["O", 0.308, 0.0751, 0.5319], ["Ga", 0.6918, 0.0879, 0.5312], ["Ga", 0.9656, 0.0293, 0.6453], ["Ga", 0.3702, 0.0379, 0.7103], ["Ga", 0.4474, 0.2442, 0.7532], ["Ga", 0.5343, 0.9941, 0.9466], ["O", 0.6243, 0.9112, 0.6406], ["O", 0.1422, 0.114, 0.4602], ["O", 0.234, 0.3552, 0.9039], ["O", 0.6895, 0.7969, 0.4916], ["Ga", 0.9251, 0.4612, 0.601], ["O", 0.5032, 0.5566, 0.8142], ["O", 0.5308, 0.1379, 0.8257], ["Ga", 0.7307, 0.8771, 0.6831], ["O", 0.011, 0.758, 0.9374], ["Ga", 0.5484, 0.2921, 0.8374], ["Ga", 0.3188, 0.2914, 0.9415], ["O", 0.8978, 0.7034, 0.7479], ["O", 0.4299, 0.0845, 0.7585], ["Ga", 0.7074, 0.8552, 0.5969], ["O", 0.4743, 0.3638, 0.6554], ["Ga", 0.8089, 0.8429, 0.8371], ["O", 0.4971, 0.3858, 0.8779], ["Ga", 0.7209, 0.5179, 0.9068], ["Ga", 0.112, 0.852, 0.9154], ["Ga", 0.4697, 0.5358, 0.8669], ["O", 0.2217, 0.0703, 0.7088], ["Ga", 0.2023, 0.6818, 0.7563], ["O", 0.468, 0.2291, 0.941], ["O", 0.8433, 0.0546, 0.5118], ["O", 0.6956, 0.2207, 0.6631], ["O", 0.5987, 0.6008, 0.891], ["Ga", 0.9697, 0.3436, 0.672], ["O", 0.5397, 0.8953, 0.8091], ["O", 0.2049, 0.2858, 0.5026], ["Ga", 0.4202, 0.6213, 0.7742], ["O", 0.3483, 0.9813, 0.8538], ["O", 0.1074, 0.3638, 0.7073], ["Ga", 0.9213, 0.1104, 0.5557], ["O", 0.6564, 0.4217, 0.9441], ["O", 0.2505, 0.6338, 0.5691], ["O", 0.4534, 0.7648, 0.548], ["O", 0.4547, 0.3748, 0.5415], ["Ga", 0.8265, 0.6649, 0.5497], ["Ga", 0.9583, 0.603, 0.8734], ["Ga", 0.9466, 0.7448, 0.6219], ["O", 0.0414, 0.9161, 0.7319], ["Ga", 0.5929, 0.7247, 0.5247], ["O", 0.9325, 0.3867, 0.553], ["O", 0.3917, 0.2472, 0.6005], ["Ga", 0.4852, 0.9755, 0.6393], ["O", 0.6974, 0.9425, 0.5524], ["Ga", 0.4034, 0.6104, 0.5455], ["Ga", 0.5711, 0.7113, 0.9307], ["O", 0.3069, 0.5694, 0.7377], ["O", 0.5289, 0.5908, 0.5087], ["O", 0.3644, 0.3648, 0.9872], ["O", 0.2944, 0.691, 0.8025], ["O", 0.4161, 0.9097, 0.6839], ["O", 0.5705, 0.9948, 0.8917], ["O", 0.7453, 0.5117, 0.7601], ["Ga", 0.4419, 0.0178, 0.8099], ["Ga", 0.5835, 0.8616, 0.8613], ["O", 0.6693, 0.374, 0.8151], ["O", 0.8085, 0.402, 0.8844], ["O", 0.9188, 0.3123, 0.8076], ["O", 0.4665, 0.6554, 0.6714], ["O", 0.5827, 0.3039, 0.735], ["O", 0.7199, 0.8218, 0.8823], ["O", 0.5261, 0.5406, 0.7405], ["Ga", 0.8173, 0.4029, 0.8287], ["Ga", 0.3648, 0.8906, 0.8993], ["Ga", 0.933, 0.2432, 0.7618], ["Ga", 0.9751, 0.6307, 0.7076], ["Ga", 0.1914, 0.3784, 0.621], ["Ga", 0.1108, 0.1427, 0.9189], ["O", 0.0199, 0.4694, 0.8979], ["O", 0.4388, 0.5375, 0.5952], ["O", 0.0469, 0.4159, 0.6306], ["O", 0.2624, 0.486, 0.6551], ["O", 0.2184, 0.2485, 0.6503], ["Ga", 0.7769, 0.0076, 0.7755], ["O", 0.3357, 0.2668, 0.7157], ["Ga", 0.5888, 0.304, 0.5368], ["O", 0.201, 0.3947, 0.5676], ["Ga", 0.1174, 0.8512, 0.6878], ["Ga", 0.8294, 0.417, 0.512], ["O", 0.8385, 0.8583, 0.9654]]}, "definitions": "The barrier for holes is the channel's valence edge less the insulator's, and that for electrons is the insulator's conduction edge less the channel's. By our own rule, the glass's valence edge passes over one filled level for every 20 anions, which in oxides usually puts it 0.2 to 0.7 eV under the highest, and with nitrogen can put it further. Its conduction edge passes over up to as many empty levels that are spread over fewer than ten atoms.", "run_times": ["r²SCAN and HSE06 on the channel's crystal in our DFT code (8 atoms): 118 s on 16 vCPUs (AMD EPYC).", "melt, quench and vibrations of the glass with PET-MAD, 6 runs (125 atoms): 2,142 to 2,286 s each on 4 vCPUs (AMD EPYC).", "r²SCAN relaxation of the glass in our DFT code, 6 runs (125 atoms): 135 to 645 s each on 16 vCPUs (AMD EPYC, Intel Xeon).", "levels of the glass in our DFT code, once with HSE06 and twice with dielectric-dependent PBE0, 6 runs (125 atoms): 434 to 827 s each on 16 vCPUs (AMD EPYC).", "melt and quench of the insulator on the channel with PET-MAD, 10 runs (275 atoms): 1,124 to 2,717 s each on 16 vCPUs (AMD EPYC, Intel Xeon).", "r²SCAN relaxation of the stack in our DFT code, 10 runs (275 atoms): 237 to 528 s each on 16 vCPUs (AMD EPYC, Intel Xeon)."]}